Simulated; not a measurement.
{"formula": "Sr2Mg4Sn3Ge", "space_group": "P-4m2", "property": "relaxed structure and formation energy", "method": {"name": "r²SCAN", "program": "dft", "known_error": "On alloys and other crystals with few anions or none in our tests, it missed measured formation enthalpies by 0.05 eV per atom and volumes by 1.5% on average. Its competing phases and elements may have used any of our builds. Put on one zero, their energies agreed within 0.13 meV per atom in nine of ten, but about one magnetic run in fifty ended in another state."}, "notes": ["A learned potential took the relaxation's first steps, and DFT finished it. No distortion of lower symmetry was looked for, except any that an order of spins or orbitals brings, so the crystal may be unstable against one.", "The values with spin–orbit coupling rest on a further run, with no atom moved. All the others leave it out.", "The hull is built from a list of measured and predicted phases of these elements, in the same method. Most of those were relaxed by a learned potential and then loosely by DFT, which in a few left the potential's cell as it was.", "The states at the Fermi level are averaged over about 0.1 eV.", "A label such as Mg1 counts that element's sites, in the structure's order.", "Our list of phases has no other structure of this formula, so none was compared.", "r²SCAN puts grey tin, the reference for Sn, about 0.1 eV per atom too far below white tin, the metal (against the real difference in Mehl et al., arXiv:2010.07168). So a metal's formation energy can be about 0.1 eV too high for each Sn atom, as our fit to measured intermetallics also finds, with a wide scatter. That changes its energy above the hull only where elemental Sn is a competing phase."], "structure": {"cell": {"a": 4.732, "c": 12.025}, "sites": [["Sr", "2g", 0, 0.5, 0.2598], ["Mg", "1a", 0, 0, 0], ["Mg", "1b", 0.5, 0.5, 0], ["Mg", "2g", 0, 0.5, 0.6283], ["Sn", "1c", 0.5, 0.5, 0.5], ["Sn", "2g", 0, 0.5, 0.8581], ["Ge", "1d", 0, 0, 0.5]], "relaxed_in": "r²SCAN", "before_relaxation": {"source": "a calculated one from the Alexandria database", "space_group": "P-4m2", "cell": {"a": 4.735, "c": 12.164}, "sites": [["Sr", "2g", 0, 0.5, 0.2576], ["Mg", "1a", 0, 0, 0], ["Mg", "1b", 0.5, 0.5, 0], ["Mg", "2g", 0, 0.5, 0.6301], ["Sn", "1c", 0.5, 0.5, 0.5], ["Sn", "2g", 0, 0.5, 0.8583], ["Ge", "1d", 0, 0, 0.5]]}}, "values": {"formation_energy_eV_per_atom": -0.473, "energy_above_hull_meV_per_atom": 53, "cohesive_energy_eV_per_atom": 2.88, "band_gap_eV": 0.0, "states_at_fermi_level_per_eV_per_atom": 0.24, "unenhanced_sommerfeld_coefficient_mJ_per_K2_per_mol_of_atoms": 0.57, "density_g_per_cm3": 4.32, "volume_Å3_per_atom": 26.93, "magnetic_order": "none", "formation_energy_with_spin_orbit_eV_per_atom": -0.475, "band_gap_with_spin_orbit_eV": 0.0, "states_at_fermi_level_with_spin_orbit_per_eV_per_atom": 0.24, "dimensions_of_bonding": 3, "is_polar": false, "nearest_neighbours_Å": {"Mg–Sn": 2.76, "Mg–Ge": 2.82, "Sr–Mg": 3.61}, "neighbours": {"Sr": "8 Mg (4 at 3.61 and 4 at 3.92 Å), 6 Sn (4 at 3.63 and 2 at 3.73 Å) and 2 Ge at 3.73 Å", "Mg1 and Mg2": "4 Sn at 2.92 Å, 4 Mg at 3.35 Å and 4 Sr at 3.92 Å", "Mg3": "3 Sn (1 at 2.76 and 2 at 2.82 Å), 2 Ge at 2.82 Å and 4 Sr at 3.61 Å", "Sn1": "4 Mg at 2.82 Å, 4 Ge at 3.35 Å and 4 Sr at 3.73 Å [distorted cuboctahedron]", "Sn2": "5 Mg (1 at 2.76 and 4 at 2.92 Å) and 4 Sr at 3.63 Å", "Ge": "4 Mg at 2.82 Å, 4 Sn at 3.35 Å and 4 Sr at 3.73 Å [distorted cuboctahedron]"}, "lowest_mixture_of_other_formulas": [{"formula": "Sr3Mg4Sn4", "space_group": "Immm", "share_of_atoms": 0.55, "formation_energy_eV_per_atom": -0.601, "structure_is_from": "Alexandria"}, {"formula": "Mg2Ge", "space_group": "Fm-3m", "share_of_atoms": 0.3, "formation_energy_eV_per_atom": -0.351, "structure_is_from": "the Materials Project"}, {"formula": "SrSn2", "space_group": "P6_3mc", "share_of_atoms": 0.15, "formation_energy_eV_per_atom": -0.604, "structure_is_by_analogy": true}], "energy_above_that_mixture_meV_per_atom": 53}, "notes_on_the_results": {"notes": ["The formation energy is relative to fcc Sr (ferromagnetic in r²SCAN, unlike the real metal; the moments lower that metal by about 8 meV per Sr atom), hcp Mg, grey Sn and diamond Ge.", "No moments survive from a start with parallel spins.", "It has no gap, as the valence and conduction bands overlap, by at least 0.54 eV.", "With spin–orbit coupling it has no gap, as the valence and conduction bands overlap by at least 0.75 eV. Without it there is none, as they overlap by at least 0.54 eV. The two overlaps come from different k-points, so a change in them needn't all be the coupling's."]}, "run_times": {"relaxation_and_ground_state": ["The learned potential PET-MAD, first guess at the structure, which DFT may not use (10 atoms): 16 s on 4 vCPUs (AMD EPYC).", "r²SCAN single point, 4 runs (10 atoms): from 12 s (128 k-points, light settings) to 21 s (128 k-points, spin-polarised, light settings) on 4 vCPUs (AMD EPYC), summing to 70 s.", "r²SCAN relaxation (10 atoms, 144 k-points, 5 steps): 12 s on 16 vCPUs (AMD EPYC).", "r²SCAN single point with band energies, 2 runs (10 atoms, 196 k-points): 15 s (bands at 104 k-points) and 19 s (bands at 272 k-points) on 16 vCPUs (AMD EPYC).", "r²SCAN single point with band energies, 2 runs (10 atoms, 196 k-points): 36 s (bands at 56 k-points) and 37 s (bands at 45 k-points) on 4 vCPUs (AMD EPYC).", "r²SCAN single point with density of states (10 atoms, 72 k-points, 576-point k-mesh for the density of states): 24 s on 4 vCPUs (AMD EPYC).", "r²SCAN+SOC single point with density of states (10 atoms, 72 k-points, 576-point k-mesh for the density of states): 29 s on 16 vCPUs (AMD EPYC).", "r²SCAN+SOC single point with band energies (10 atoms, 72 k-points, bands at 13 k-points): 13 s on 16 vCPUs (AMD EPYC).", "Together these used 36 vCPU-minutes."]}}